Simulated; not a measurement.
{"formula": "Pa4PSe2S", "space_group": "P2/m", "property": "magnetic ground state among collinear orders", "method": {"name": "r²SCAN", "program": "dft", "known_error": "On compounds of Ce, Yb and the actinides in our tests, it told rightly whether a magnet has a net moment or is an antiferromagnet in 29 of 41, and gave moments to 30 of 43 that have no magnetic order. Its competing phases and elements may have used any of our builds. Put on one zero, their energies agreed within 0.13 meV per atom in nine of ten, but about one magnetic run in fifty ended in another state."}, "notes": ["The moments are spins alone, and a site's is that within a sphere whose radius is about 0.4 of its atom's shortest bond.", "A label such as Pa1 counts that element's sites, in the structure's order.", "The values with spin–orbit coupling rest on a further run, with no atom moved and the spins started along c. All the others leave it out.", "The polarisation is averaged over about 0.1 eV.", "Few compounds of Pa have been made, so a missing competing phase is likelier than usual.", "A partly filled 5f shell has several states in r²SCAN, and a calculation can end in one that is up to 0.1 eV per atom above the lowest, with another gap and another ranking of the magnetic orders. In our tests, r²SCAN's volumes for metals with moments on uranium, plutonium or americium ran from 6% too small to 15% too large.", "DFT can miss strong correlation in the 5f bands of protactinium, so the real states at the Fermi level may be quite different."], "caution": "Some of these results are doubtful; see the notes after them.", "structure": {"cell": {"a": 6.881, "b": 3.985, "c": 7.021, "beta": 109.16}, "sites": [["Pa", "2m", 0.2595, 0, 0.7738], ["Pa", "2n", 0.2442, 0.5, 0.2276], ["P", "1a", 0, 0, 0], ["Se", "1f", 0, 0.5, 0.5], ["Se", "1g", 0.5, 0, 0.5], ["S", "1e", 0.5, 0.5, 0]], "relaxed_in": "r²SCAN", "starting_structure": "a calculated one from the Alexandria database"}, "values": {"magnetic_order": "ferromagnetic", "kind_of_order_is_decided_in_this_method": false, "net_moment_μB_per_formula_unit": 2.1, "magnetisation_T": 0.13, "site_moments_μB": {"Pa1": 0.41, "Pa2": 0.32}, "spin_polarisation_at_fermi_level_percent": 44, "with_spin_orbit": {"sizes_of_spin_moments_μB": {"Pa": 0.0}, "net_spin_moment_μB_per_formula_unit": 0.0}, "without_it_on_the_same_k_points": {"sizes_of_spin_moments_μB": {"Pa": 0.41}, "net_spin_moment_μB_per_formula_unit": 2.4}, "list_of_orders": [{"order": "parallel spins", "energy_meV_per_magnetic_atom": 0}, {"order": "no moments", "energy_meV_per_magnetic_atom": 1.3}, {"order": "spins opposed in all of the Pa2–Pa2 pairs at 3.80 Å, all of the Pa1–Pa1 pairs at 4.30 Å, all at 5.50 Å, none at 5.84 Å, all of the Pa2–Pa2 pairs at 5.86 Å and all of the Pa1–Pa1 pairs at 5.87 Å (0.2 μB on only half of the Pa)", "energy_meV_per_magnetic_atom": 2.6}]}, "ground_state": {"method": "r²SCAN", "program": "dft", "energy_above_hull_meV_per_atom": 2}, "notes_on_the_results": {"notes": ["By their coarse meshes of k-points, the list's energies can be several meV off.", "The moments on protactinium are the spins alone, without the orbital moment, which opposes the spin and is usually as large or larger. The real moments on protactinium, and their order, may be quite different, and in many such metals they vanish.", "The magnetic order is undecided, since the lowest states are too close to rank with confidence. One of them has opposed spins and no net moment, and the values are for another. The pairs that Se or S bridges at over 140° are Pa–S–Pa at 5.48 Å (180°); and Pa–Se–Pa at 5.84 Å (180°) and 5.86 Å (180°). DFT often gives a metal weak moments that the real one lacks, so this one's may not be real.", "This is the lowest state found from 35 collinear starts. The list's distances and energies, per Pa, are from rougher runs with fewer k-points, on the structure relaxed from parallel spins. With the two compared states relaxed and with the full k-points, the best other state (spins opposed in all of the Pa1–Pa1 pairs at 4.30 Å, all at 5.50 Å, none at 5.84 Å and all at 5.87 Å) lies 1.4 meV per Pa higher. The list leaves out further states, from +4.0 up.", "Its states at the Fermi level have no value with spin–orbit coupling, since the ground state and the further runs with it and without it don't all have the same net moment, which may or may not be the coupling's doing.", "The moments vanish in a run with spin–orbit coupling, so the magnetic order that is given may exist only without it."]}}